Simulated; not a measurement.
{"formula": "La2Zn12Al5", "space_group": "R-3m", "property": "relaxed structure and formation energy", "method": {"name": "r²SCAN", "program": "dft", "known_error": "On alloys and other crystals with few anions or none in our tests, it missed measured formation enthalpies by 0.05 eV per atom and volumes by 1.5% on average. Its competing phases and elements may have used any of our builds. Put on one zero, their energies agreed within 0.13 meV per atom in nine of ten, but about one magnetic run in fifty ended in another state."}, "notes": ["A learned potential took the relaxation's first steps, and DFT finished it. No distortion of lower symmetry was looked for, except any that an order of spins or orbitals brings, so the crystal may be unstable against one.", "The hull is built from a list of measured and predicted phases of these elements, in the same method. Most of those were relaxed by a learned potential and then loosely by DFT, which in a few left the potential's cell as it was.", "The states at the Fermi level are averaged over about 0.1 eV.", "A label such as Zn1 counts that element's sites, in the structure's order.", "The formation energy is relative to double hcp La, hcp Zn and fcc Al.", "Our list of phases has no other structure of this formula, so none was compared."], "structure": {"cell": {"a": 9.091, "c": 13.392}, "sites": [["La", "6c", 0, 0, 0.3355], ["Zn", "18f", 0.2912, 0, 0], ["Zn", "18h", 0.1625, 0.8375, 0.488], ["Al", "6c", 0, 0, 0.0988], ["Al", "9d", 0.5, 0, 0.5]], "relaxed_in": "r²SCAN", "before_relaxation": {"source": "a calculated one from the Alexandria database", "space_group": "R-3m", "cell": {"a": 9.213, "c": 13.459}, "sites": [["La", "6c", 0, 0, 0.3329], ["Zn", "18f", 0.2958, 0, 0], ["Zn", "18h", 0.162, 0.838, 0.4866], ["Al", "6c", 0, 0, 0.0982], ["Al", "9d", 0.5, 0, 0.5]]}}, "values": {"formation_energy_eV_per_atom": -0.265, "energy_above_hull_meV_per_atom": 38, "cohesive_energy_eV_per_atom": 2.55, "band_gap_eV": 0.0, "states_at_fermi_level_per_eV_per_atom": 0.32, "unenhanced_sommerfeld_coefficient_mJ_per_K2_per_mol_of_atoms": 0.76, "density_g_per_cm3": 6.22, "volume_Å3_per_atom": 16.82, "magnetic_order": "none", "dimensions_of_bonding": 3, "is_polar": false, "nearest_neighbours_Å": {"Zn–Zn": 2.58, "Zn–Al": 2.62, "Al–Al": 2.65, "La–Al": 3.17}, "neighbours": {"La": "4 Al (1 at 3.17 and 3 at 3.46 Å) and 15 Zn at 3.24 to 3.48 Å", "Zn1": "4 Al (2 at 2.62 and 2 at 2.96 Å), 6 Zn (2 at 2.65, 2 at 2.76 and 2 at 2.81 Å) and 2 La at 3.24 Å [distorted icosahedron]", "Zn2": "6 Zn (2 at 2.58, 2 at 2.76 and 2 at 2.81 Å), 3 Al (2 at 2.66 and 1 at 2.89 Å) and 3 La (1 at 3.27, 1 at 3.41 and 1 at 3.48 Å) [distorted icosahedron]", "Al1": "4 Al (1 at 2.65 and 3 at 2.78 Å), 9 Zn (3 at 2.89 and 6 at 2.96 Å) and 1 La at 3.17 Å", "Al2": "8 Zn (4 at 2.62 and 4 at 2.66 Å), 2 Al at 2.78 Å and 2 La at 3.46 Å [icosahedron]"}, "lowest_mixture_of_other_formulas": [{"formula": "LaZn13", "space_group": "Fm-3c", "share_of_atoms": 0.536, "formation_energy_eV_per_atom": -0.249, "structure_is_from": "the Materials Project"}, {"formula": "LaZn2Al2", "space_group": "I4/mmm", "share_of_atoms": 0.335, "formation_energy_eV_per_atom": -0.507, "structure_is_from": "the Materials Project"}, {"formula": "Al", "share_of_atoms": 0.129}], "energy_above_that_mixture_meV_per_atom": 38}, "notes_on_the_results": {"notes": ["The relaxed crystal is itself among the listed phases, one from Alexandria.", "No lower state came from starting with parallel spins."]}, "run_times": {"relaxation_and_ground_state": ["The learned potential PET-MAD, first guess at the structure, which DFT may not use (19 atoms): 26 s on 4 vCPUs (Intel Xeon).", "r²SCAN single point, 2 runs (19 atoms, spin-polarised): 10 s (32 k-points) and 18 s (108 k-points, light settings) on 4 vCPUs.", "r²SCAN single point, 2 runs (19 atoms): 10 s (108 k-points, spin-polarised, light settings) and 12 s (7×7×7 k-mesh) on 16 vCPUs (AMD EPYC).", "r²SCAN single point (19 atoms, 108 k-points, light settings): 3 s on one H100 GPU.", "r²SCAN relaxation (19 atoms, 112 k-points, 5 steps): 13 s on 16 vCPUs (AMD EPYC).", "r²SCAN single point with band energies (19 atoms, 175 k-points, bands at 95 k-points): 40 s on 4 vCPUs (Intel Xeon 6975P-C).", "Together these used 16 vCPU-minutes and 3 s of an H100."]}}